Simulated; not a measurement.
{"formula": "CsNdHgSe3", "space_group": "Cmcm", "property": "effective masses", "method": {"name": "r²SCAN+rVV10 without spin–orbit coupling or phonons, as the bare bands' conductivity masses, averaged over each edge's carriers at 300 K", "program": "Our DFT code and BoltzTraP2 26.3.1", "known_error": "We have no test with 4f electrons in the core, and in our tests against HSE06 with spin–orbit coupling, r²SCAN's mean masses were 8% off for the electrons of 12 semiconductors and 13% off for the holes of nine, which were mostly too light."}, "notes": ["A carrier's mass is the harmonic mean over directions.", "The distance to the next band is the least at one k-point, among the states within 0.1 eV of the edge.", "Spin–orbit coupling on its heavy atoms can change the masses markedly.", "Real 4f levels, which are left out, can lie within the gap, and then take the place of a band edge.", "The remaining notes are on the crystal's structure and ground state.", "Nd is calculated as trivalent, with its 4f electrons held in the core, so their moment and levels are left out. Its PAW file is pslibrary's, regenerated with an added f projector that was set by agreement with VASP.", "The gap in r²SCAN+rVV10 is typically 20 to 30% too narrow, by our tests.", "With spin–orbit coupling a gap in r²SCAN+rVV10 is usually too narrow, so it needn't be nearer the real one than the gap without.", "The ground state's values with spin–orbit coupling are our DFT code's without it, plus the changes that VASP finds in r²SCAN, since our DFT code can't add it with our PAW files that hold 4f electrons in the core."], "caution": "The crystal's structure or ground state is in some doubt; see the notes after the results.", "values": {"electron_mass_mₑ": 0.29, "electron_masses_by_direction_mₑ": {"along c": 0.25, "along a": 0.25, "along b": 0.44}, "electron_density_of_states_mass_mₑ": 0.28, "effective_density_of_conduction_states_at_300_K_per_cm3": 3.8e+18, "conduction_bottom_at": "Γ", "distance_to_the_next_conduction_band_eV": 0.77, "hole_mass_mₑ": 0.76, "hole_masses_by_direction_mₑ": {"along a": 0.33, "along c": 1.7, "along b": 2.8}, "hole_density_of_states_mass_mₑ": 1.1, "effective_density_of_valence_states_at_300_K_per_cm3": 2.8e+19, "valence_top_at": "Γ", "distance_to_the_next_valence_band_eV": 0.04}, "structure": {"cell": {"a": 4.34, "b": 15.773, "c": 11.267}, "sites": [["Cs", "4c", 0, 0.2567, 0.25], ["Nd", "4a", 0, 0, 0], ["Hg", "4c", 0, 0.5461, 0.25], ["Se", "4c", 0, 0.9381, 0.25], ["Se", "8f", 0, 0.3742, 0.5471]], "relaxed_in": "r²SCAN+rVV10", "starting_structure": "a measured one from the Crystallography Open Database"}, "ground_state": {"method": "r²SCAN+rVV10", "program": "our DFT code", "energy_above_hull_meV_per_atom": 0, "magnetic_order_without_4f_moments": "none"}, "notes_on_the_results": {"notes": ["The remaining notes are on the crystal's structure and ground state.", "The ground state's band edges weren't searched for again with spin–orbit coupling, so its gap with that may be too wide."]}, "run_times": {"this_property": ["Our DFT code, r²SCAN+rVV10 single point with band energies, 6 runs (12 atoms, 24 k-points): from 12 s (bands at 34 k-points) to 21 s (bands at 123 k-points) on 16 vCPUs (AMD EPYC), summing to 1.8 min.", "BoltzTraP2, band interpolation and Boltzmann transport (12 atoms, 5 bands, 557 irreducible k-points): 11 s on 4 vCPUs (AMD EPYC).", "Together these used 30 vCPU-minutes."]}}